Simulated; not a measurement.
{"formula": "La2InSb4", "space_group": "P-4m2", "property": "Bader charges", "method": {"name": "r²SCAN+rVV10, with Bader's analysis of the density", "program": "our DFT code", "known_error": "In our tests on over 100 crystals, our DFT code's and VASP's mean charges of an element differed by 0.01 e in the median, and by about 0.3 e at most, in perchlorates, where our DFT code's match a calculation with all the electrons."}, "notes": ["Sites are numbered by element in the order of the structure's list, and are given only where an element's atoms differ by 0.05 e or more.", "A Bader charge is not an oxidation state: in a salt it's usually smaller, and in an alloy it also counts how the atoms share the space.", "Our own script averages the atoms' charges, and gives any maximum of the density on a bond between two like atoms of a non-metal or metalloid to those atoms.", "Electrons between the atoms, as in an electride, count as an atom's unless the density has a maximum there.", "The values leave out spin–orbit coupling."], "values": {"mean_charges_e": {"La": 1.5, "In": 0.31, "Sb": -0.83}, "charges_of_unlike_sites_e": {"Sb1": -0.62, "Sb2": -0.65, "Sb3": -1.02}, "mean_basin_volumes_Å3": {"La": 23.8, "In": 26.2, "Sb": 35.3}}, "structure": {"cell": {"a": 4.411, "c": 11.042}, "sites": [["La", "2g", 0, 0.5, 0.2736], ["In", "1a", 0, 0, 0], ["Sb", "1c", 0.5, 0.5, 0.5], ["Sb", "1d", 0, 0, 0.5], ["Sb", "2g", 0, 0.5, 0.8321]], "relaxed_in": "r²SCAN+rVV10", "starting_structure": "a calculated one, made by putting other elements into a structure from the Materials Project or the Crystallography Open Database and relaxing it with the learned potential PET-OMat"}, "ground_state": {"method": "r²SCAN+rVV10", "program": "our DFT code", "energy_above_hull_meV_per_atom": 18, "magnetic_order": "none"}, "run_times": {"this_property": ["Our DFT code, r²SCAN+rVV10 single point with Bader charges (7 atoms, 384 k-points): 40 s on 4 vCPUs (AMD EPYC)."]}}